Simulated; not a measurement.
{"formula": "C13H20Cl2N2Ru", "space_group": "Cc", "property": "Mössbauer parameters", "of": {"nucleus": "99Ru"}, "method": {"name": "r²SCAN+rVV10", "program": "dft", "known_error": "In our tests its isomer shifts missed 11 measured ones by 0.06 mm/s on average, of a range of 1.9."}, "notes": ["The parameters are for atoms at rest. Velocities are for the γ ray of 89.4 keV. The coupling is eQVzz, for the excited level's tabulated quadrupole moment Q of +231 mb (Stone, IAEA, INDC(NDS)-0833, 2021).", "The isomer shift is against Ru metal, from the density at the nucleus by a straight line that is fitted to the measured shifts of 11 sites. Four of those are complex ions, which we calculated in salts of our own choice. We haven't compared this nucleus's calculated couplings with measured ones.", "The remaining notes are on the crystal's structure and ground state.", "In a crystal of molecules, the gap in r²SCAN+rVV10 was typically 35 to 45% narrower than by G₀W₀ in our tests."], "values": {"sites": {"Ru": {"isomer_shift_mm_per_s": -0.58, "quadrupole_coupling_mm_per_s": 0.46, "Vzz_1e21_V_per_m2": 5.93, "asymmetry": 0.77, "Vzz_axis": "at 90° to its shortest bond (to N)"}}}, "structure": {"cell": {"a": 11.863, "b": 10.876, "c": 11.099, "beta": 93.6}, "sites": [["N", "4a", -0.0032, 0.0866, -0.0082], ["N", "4a", 0.0164, 0.1036, 0.5543], ["H", "4a", 0.0743, 0.1774, 0.1486], ["H", "4a", 0.0988, 0.0621, 0.7269], ["H", "4a", 0.1123, 0.3977, 0.1582], ["H", "4a", 0.118, 0.3335, 0.0119], ["H", "4a", 0.106, 0.4621, 0.4161], ["H", "4a", 0.2048, 0.4707, 0.7545], ["H", "4a", 0.19, 0.2522, 0.431], ["H", "4a", 0.2122, 0.0103, 0.9442], ["H", "4a", 0.2365, 0.1963, 0.583], ["H", "4a", 0.2414, 0.1538, 0.8772], ["H", "4a", 0.2878, 0.3368, 0.7397], ["H", "4a", 0.3273, 0.4759, 0.6715], ["H", "4a", 0.2948, 0.2987, 0.0292], ["H", "4a", 0.3327, 0.0274, 0.86], ["H", "4a", 0.34, 0.2458, 0.1824], ["H", "4a", 0.4286, 0.0365, 0.2005], ["H", "4a", 0.4203, 0.1695, 0.6043], ["H", "4a", 0.4248, 0.1038, 0.4585], ["H", "4a", 0.4398, 0.4357, 0.879], ["H", "4a", 0.4838, 0.3424, 0.4327], ["Ru", "4a", 0.0159, 0.3032, 0.5575], ["C", "4a", 0.0505, 0.0923, 0.1047], ["C", "4a", 0.0619, 0.0265, 0.643], ["C", "4a", 0.0827, 0.4082, 0.0637], ["C", "4a", 0.1169, 0.4696, 0.5137], ["C", "4a", 0.1918, 0.3869, 0.5764], ["C", "4a", 0.1952, 0.2675, 0.5278], ["C", "4a", 0.255, 0.4188, 0.6933], ["C", "4a", 0.2797, 0.0738, 0.9224], ["C", "4a", 0.3367, 0.2292, 0.0859], ["C", "4a", 0.3418, 0.1089, 0.0391], ["C", "4a", 0.4178, 0.0283, 0.1029], ["C", "4a", 0.4541, 0.0933, 0.5531], ["C", "4a", 0.478, 0.4676, 0.9638], ["Cl", "4a", 0.0417, 0.2851, 0.7762], ["Cl", "4a", 0.4894, 0.2107, 0.8413]], "relaxed_in": "r²SCAN+rVV10", "starting_structure": "a measured one from the Crystallography Open Database"}, "ground_state": {"method": "r²SCAN+rVV10", "program": "dft", "energy_above_hull_meV_per_atom": 188, "magnetic_order": "none"}, "notes_on_the_results": {"notes": ["By Löwdin's projections, Ru's d orbitals hold 6.87 electrons, and dxy + dx²−y² − (dxz + dyz)/2 − dz² is +0.11, with z along the axis of Vzz. These counts move charge from anions to cations, so they compare only between sites with like neighbours, and to about 0.03 electron. A positive imbalance makes Vzz more positive, but uneven p orbitals, which aren't counted, often outweigh it.", "The remaining notes are on the crystal's structure and ground state.", "Its volume ends 6% smaller than in the measured structure from which it began. The calculation leaves out thermal and zero-point expansion."]}, "run_times": {"this_property": ["r²SCAN+rVV10 single point with electric field gradients (76 atoms, 72 k-points): 49 s on 16 vCPUs (AMD EPYC).", "r²SCAN+rVV10 single point (76 atoms, 72 k-points): 1.7 min on 16 vCPUs (Intel Xeon).", "Together these used 41 vCPU-minutes."]}}